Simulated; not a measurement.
{"formula": "Ca3AuSb", "space_group": "P2_1/m", "property": "Mössbauer parameters", "of": {"nucleus": "121Sb"}, "method": {"name": "r²SCAN+rVV10", "program": "dft", "known_error": "In our tests its isomer shifts missed 16 measured ones by 0.5 mm/s on average, and its quadrupole couplings missed 83 measured ones of various elements, three of them Sb's, by 10% in the median."}, "notes": ["The parameters are for atoms at rest. Velocities are for the γ ray of 37.13 keV. The coupling is eQVzz, for the ground level's tabulated quadrupole moment Q of −543 mb (Stone, IAEA, INDC(NDS)-0833, 2021).", "The hyperfine field rests on the calculated magnetic order, leaves out its orbital and dipolar parts, and isn't given as a value. At Sb in Pd₂MnSb it was 15% too large (Phys. Rev. C 13, OSTI 7362589).", "The isomer shift is against InSb, from the density at the nucleus by a straight line that is fitted to the measured shifts of 16 sites. In our tests that line put InSb itself at +0.47 mm/s, and not at zero. How well it ranks similar crystals hasn't been tested.", "Spin–orbit coupling is left out, which can move the gradients at and beside Au and Sb. In our tests it moved some heavy elements' by next to nothing, and Bi's in Bi₂Se₃ by over half.", "The gradients are those of the magnetic state, whose order, uneven filling of the orbitals or slight distortion can give a site a gradient or an asymmetry that the structure's symmetry forbids."], "caution": "The crystal's structure or ground state is in some doubt; see the notes after the results.", "structure": {"cell": {"a": 8.037, "b": 4.596, "c": 8.55, "beta": 112.86}, "sites": [["Ca", "2e", 0.0535, 0.25, 0.2263], ["Ca", "2e", 0.3293, 0.25, 0.9378], ["Ca", "2e", 0.655, 0.25, 0.4077], ["Au", "2e", 0.072, 0.25, 0.5951], ["Sb", "2e", 0.668, 0.25, 0.8063]], "relaxed_in": "r²SCAN+rVV10", "starting_structure": "a calculated one from the Alexandria database"}, "values": {"sites": {"Sb": {"isomer_shift_mm_per_s": 1.16, "quadrupole_coupling_mm_per_s": 3.89, "Vzz_1e21_V_per_m2": -8.88, "asymmetry": 0.76, "Vzz_axis": "along b", "contact_hyperfine_field_T": null}}}, "ground_state": {"method": "r²SCAN+rVV10", "program": "dft", "energy_above_hull_meV_per_atom": 96, "magnetic_order": "ferromagnetic", "kind_of_order_is_decided_in_this_method": false}, "notes_on_the_results": {"notes": ["At Sb the calculation gives a contact hyperfine field of +4.0 T, counted as positive along the crystal's net spin moment.", "By Löwdin's projections, Sb's valence shell holds 1.60 s and 4.26 p electrons, of which the p orbital along the axis of Vzz holds 1.46 electrons, and the two across it 1.40 each on average. These counts move charge from anions to cations, so they compare only between sites with like neighbours, and to about 0.03 electron. In our tests an imbalance of under 0.2 electron followed the gradient poorly. In a few test crystals an s electron was worth about −19 mm/s of shift, and a p electron +1.", "The remaining notes are on the crystal's structure and ground state.", "The magnetic order is undecided, since a rougher run with opposed spins, which are slight within the atomic spheres, ended near or below parallel spins and wasn't followed up. DFT often gives a metal weak moments that the real one lacks, so this one's may not be real."]}, "run_times": {"this_property": ["r²SCAN+rVV10 single point with electric field gradients, 2 runs (10 atoms, spin-polarised): 80 s (616 k-points) and 5.4 min (1,440 k-points) on 16 vCPUs (Intel Xeon).", "r²SCAN+rVV10 single point (10 atoms, 324 k-points, spin-polarised): 76 s on 16 vCPUs (Intel Xeon).", "Together these used 2.1 vCPU-hours."]}}